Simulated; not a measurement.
{"formula": "Ca3Fe2Cu2As4", "space_group": "P2/c", "property": "relaxed structure and formation energy", "method": {"name": "r²SCAN", "program": "dft", "known_error": "On magnetic metals in our tests, it missed measured formation enthalpies by 0.08 eV per atom and volumes by 2% on average. Its competing phases and elements may have used any of our builds. Put on one zero, their energies agreed within 0.13 meV per atom in nine of ten, but about one magnetic run in fifty ended in another state."}, "notes": ["A learned potential took the relaxation's first steps, and DFT finished it. No distortion of lower symmetry was looked for, except any that an order of spins or orbitals brings, so the crystal may be unstable against one.", "The hull is built from a list of measured and predicted phases of these elements, in the same method. Most of those were relaxed by a learned potential and then loosely by DFT, which in a few left the potential's cell as it was.", "In our tests the cohesive energies of 22 transition metals missed by 0.4 eV per atom on average, and a compound carries its elements' errors in proportion.", "The states at the Fermi level are averaged over about 0.1 eV.", "A label such as Ca1 counts that element's sites, in the structure's order.", "Our list of phases has no other structure of this formula, so none was compared.", "r²SCAN puts the magnetic metals Cr, Fe and Co too low in energy beside many of their compounds, so one that has been made can seem unstable, most of all where that element is among its competing phases. In our tests, the formation energies of CoSb, Co₂P, Zr₂Co, HfCo₂, FeGe, FeSi and Cr₃Si lay about 0.1 to 0.2 eV per atom above measured ones, but those of Pt's alloys with Cr or Fe (CrPt₃, FePt, FePt₃ and Fe₃Pt) lay about as far below.", "r²SCAN can give a metal moments that are too large, or that the real one lacks, and can choose the wrong order."], "structure": {"cell": {"a": 15.048, "b": 4.094, "c": 7.075, "beta": 90.72}, "sites": [["Ca", "2e", 0, 0.2502, 0.25], ["Ca", "4g", 0.2701, 0.2403, 0.2571], ["Fe", "4g", 0.4497, 0.2286, 0.593], ["Cu", "4g", 0.1363, 0.2512, 0.9204], ["As", "4g", 0.1333, 0.2496, 0.5868], ["As", "4g", 0.3899, 0.2713, 0.9281]], "relaxed_in": "r²SCAN", "before_relaxation": {"source": "a calculated one from the Alexandria database", "space_group": "P-3m1", "cell": {"a": 4.079, "c": 15.028}, "sites": [["Ca", "1a", 0, 0, 0], ["Ca", "2c", 0, 0, 0.2738], ["Fe", "2d", "1/3", "2/3", 0.4501], ["Cu", "2d", "1/3", "2/3", 0.8603], ["As", "2d", "1/3", "2/3", 0.1352], ["As", "2d", "1/3", "2/3", 0.6041]]}}, "values": {"formation_energy_eV_per_atom": -0.776, "energy_above_hull_meV_per_atom": 8, "cohesive_energy_eV_per_atom": 3.94, "band_gap_eV": 0.0, "states_at_fermi_level_per_eV_per_atom": 0.22, "unenhanced_sommerfeld_coefficient_mJ_per_K2_per_mol_of_atoms": 0.52, "density_g_per_cm3": 5.02, "volume_Å3_per_atom": 19.81, "magnetic_order": "antiferromagnetic", "kind_of_order_is_decided_in_this_method": true, "net_moment_μB_per_formula_unit": 0.0, "dimensions_of_bonding": 3, "is_polar": false, "nearest_neighbours_Å": {"Cu–As": 2.36, "Fe–As": 2.43, "Ca–As": 2.94}, "neighbours": {"Ca1": "6 As at 3.10 Å [CaAs₆ octahedron, angles 83 to 97°]", "Ca2": "6 As at 2.94 to 3.16 Å and 3 Cu (1 at 3.08, 1 at 3.10 and 1 at 3.13 Å) [CaAs₆ octahedron, angles 81 to 97°]", "Fe": "4 As (1 at 2.43, 2 at 2.52 and 1 at 2.55 Å) and 3 Fe (1 at 2.67, 1 at 2.75 and 1 at 3.00 Å) [FeAs₄ tetrahedron, angles 104 to 114°]", "Cu": "3 As (2 at 2.36 and 1 at 2.37 Å) [CuAs₃ trigonal plane]", "As1": "3 Cu (2 at 2.36 and 1 at 2.37 Å) and 6 Ca at 3.10 to 3.16 Å", "As2": "4 Fe (1 at 2.43, 2 at 2.52 and 1 at 2.55 Å) and 3 Ca (1 at 2.94, 1 at 2.96 and 1 at 3.01 Å)"}, "shortest_distances_of_other_pairs_Å": {"Ca–Fe": 3.52}, "lowest_mixture_of_other_formulas": [{"formula": "CaCuAs", "space_group": "P6_3/mmc", "share_of_atoms": 0.545, "formation_energy_eV_per_atom": -0.946, "structure_is_from": "the Materials Project"}, {"formula": "CaFeAs2", "space_group": "P2_1/m", "share_of_atoms": 0.336, "formation_energy_eV_per_atom": -0.736, "structure_is_from": "our own calculations"}, {"formula": "Fe14As", "space_group": "P-1", "share_of_atoms": 0.105, "formation_energy_eV_per_atom": -0.029, "structure_is_from": "our own calculations"}, {"formula": "CaAs", "space_group": "P-62m", "share_of_atoms": 0.014, "formation_energy_eV_per_atom": -1.288, "structure_is_from": "the Materials Project"}], "energy_above_that_mixture_meV_per_atom": 8}, "notes_on_the_results": {"notes": ["The crystal's relaxation began in space group P-3m1 with 11 atoms in the primitive cell, and didn't keep that symmetry.", "Through its 6 As, Ca1 shares faces with 2 Ca, edges with 6 Ca and 6 Cu, and corners with 12 Ca (Ca–As–Ca 135 to 136°) and 6 Cu. Through its 6 As, Ca2 shares a face with 1 Ca, edges with 6 Ca, 3 Fe and 3 Cu, and corners with 6 Ca (Ca–As–Ca 135 to 136°), 6 Fe and 3 Cu. Through its 4 As, Fe shares edges with 3 Ca and 3 Fe, and corners with 6 Ca and 6 Fe (Fe–As–Fe 104 to 111°). Through its 3 As, Cu shares edges with 6 Ca, and corners with 6 Ca and 6 Cu (Cu–As–Cu 120°).", "The formation energy is relative to fcc Ca, ferromagnetic bcc Fe, fcc Cu and black As (not its usual form)."]}, "run_times": {"relaxation_and_ground_state": ["The learned potential PET-OMat, first guess at the structure, which DFT may not use (11 atoms): 10 s on 4 vCPUs (Intel Xeon).", "r²SCAN single point, 4 runs (11 atoms): from 10 s (225 k-points, light settings) to 32 s (225 k-points, spin-polarised, light settings) on 4 vCPUs, summing to 82 s.", "r²SCAN single point, 14 runs (spin-polarised): from 10 s (22 atoms, 144 k-points, light settings) to 3.1 min (44 atoms, 72 k-points, light settings) on 16 vCPUs, summing to 12 min.", "r²SCAN relaxation, 4 runs (spin-polarised): from 11 s (11 atoms, 225 k-points, 6 steps) to 96 s (44 atoms, 48 k-points, 7 steps) on 16 vCPUs (AMD EPYC), summing to 3.4 min.", "r²SCAN single point with band energies (44 atoms, 144 k-points, bands at 78 k-points, spin-polarised): 5.0 min on 16 vCPUs (AMD EPYC).", "Together these used 5.5 vCPU-hours."]}}